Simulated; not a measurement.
{"subject": "A step of wet etching: the Si–H bond of Si(OSiH₃)₃–H, attacked in water by HF with H₃O⁺, with 3 further water molecules", "context": "The cluster is a free molecule that stands for one site of silicon's native oxide, with no lattice to hold it. The etchant is met in acidified HF. Clusters and etchants are crossed systematically, so this needn't be a workable etch, and one step's rate isn't a film's etch rate.", "cluster_smiles": "[SiH3]O[Si:1](O[SiH3])(O[SiH3])[H:2]", "etchant_smiles": "[FH:3].[OH3+]", "numbered_atoms": "1 is the centre, 2 leaves it, and 3 or an atom like it attacks. Protons on N, O, S and halogens are free to move, so the names are of the starting forms.", "total_charge": 1, "method": {"search": "A learned potential (OrbMol-v2), with a correction for the solvent that we fitted to DFT, searched at random for the complexes, intermediates and saddles, with protons passing directly or by way of the other molecules. It kept only paths on which the named etchant breaks the named bond, though a water may bind the centre too, and which leave the cluster's other bonds whole. So an attack by another of the molecules, on another bond or on a capping group may be faster. Most of that search ran on a quicker network that we taught to copy the potential, which then refined the lowest. All structures are closed shells, so no path by way of radicals, or of the solid's own electrons and holes, was searched.", "structures_and_vibrations": "B3LYP-D4 in PySCF, in a C-PCM continuum of water with SMD's radii (but at least 2 Å for metals), then converged the lowest candidates, followed each saddle downhill to both its ends by relaxations in short steps, and gave the vibrations, by differences of its forces. Its basis is def2-SVP on H to F, and def2-TZVP on heavier atoms without the main groups' f functions, with diffuse functions on N, chalcogens and halogens. Every structure, vibration and energy here is from DFT or beyond. ", "energies": "Final energies are single points by PySCF, in the def2-TZVPD basis with density fitting, in SMD's continuum of water at 25 °C, with SMD18's radii for Br and I and at least 2 Å for each metal. Elements past Kr have def2's scalar-relativistic core potentials, and there is no other relativity, no spin–orbit coupling and no counterpoise correction. The second continuum is C-PCM, with 1.2 times the van der Waals radii (1.32 Å for H, and at least 2.4 Å for metals) and no surface tensions. The values in a vacuum are on the same structures. There most ions with two or more negative charges don't bind their last electrons, which only the basis holds in. CCSD(T) is a composite estimate of its basis limit in a vacuum, with ωB97M-V's solvation energy added: Hartree–Fock in quadruple zeta, MP2's correlation extrapolated from triple and quadruple zeta (both by PySCF), and Psi4's DLPNO-CCSD(T) less its local MP2 in triple zeta, with its normal cut-offs, but for a tight one on pairs and looser ones on triples. The bases are jun-cc-pV(n+d)Z for H, B to F and Al to Cl, cc-pwCVnZ for the d block, and aug-cc-pwCVnZ less its highest diffuse shell for the heavier p block, with core potentials from Cu on. The d block's outer cores and the heavier p block's d shells are correlated, and other cores are frozen. On 14 small reactions of ours, the local approximation was 0.014 eV (0.6% of their mean size) from canonical CCSD(T) on average, and at most 0.04 eV (3%), and bound every complex a little too weakly.", "charges_and_bond_orders": "Charges, Wiberg's bond orders (both in intrinsic atomic orbitals) and frontier levels are ωB97M-V's in SMD. Atoms are numbered by their lines in that point's own structure, and angles are in degrees.", "free_energies": "A free energy adds to each method's energy the zero-point and thermal terms of a rigid rotor and harmonic oscillator, with Grimme's free-rotor entropy for soft modes, at 1 mol/L. Each state is the lowest arrangement that was found for it, with no symmetry number or entropy of conformers, so values are for one bond. Changes of conformer and of hydrogen bonds, the moves of protons away from an intermediate's centre or within the reactants' and products' complexes, and a metal's uptake of water are all taken to be fast.", "barriers_and_rates": "The barrier is the largest rise in free energy along the path, from the separate reactants, their complex, or any intermediate that is reached before that rise's top. B3LYP-D4, with estimated thermal terms, judges which minima off the path are so reached. But where such a minimum seemed deep enough to raise the barrier, and its way in lay within about 30 kJ/mol of that top, ωB97M-V at 25 °C settles it for all methods. Every method's barrier is along the path that is lowest by ωB97M-V, which needn't be its own lowest. Rates are Eyring's, with no tunnelling or recrossing. The continuum is that of pure water at 25 °C at every temperature, which is a rough stand-in for a hot or concentrated bath, and its own entropy is counted in the energy. Bringing molecules together costs a gas's entropy here, so a barrier from the separate reactants probably grows too fast with temperature, by roughly 15 kJ/mol in 100 K, and these rates give no reliable activation energy."}, "known_errors": "These calculations missed their check against measurements, in every method. On 31 measured rates of molecules in water, ωB97M-V's barriers are 13 kJ/mol (17%) off on average, which is over a hundredfold in rate. It orders 49 of 53 clearly different pairs of molecules' rates rightly, but its differences are about as far off as the measured ones are large. Against 19 etch rates of Si, Ge and their compounds, each taken as one site's barrier, it's 27 kJ/mol (30%) off, and orders only 16 of 21 clear pairs rightly, so it doesn't predict selectivities. Its 22 activation energies are 30 kJ/mol (51%) too low on average. No molecule tested an oxidation, fluoride's attack on Si, or any bond of Si or Ge but Si–O, and nothing tested HfO₂, ZrO₂, a low-k film or any III–V compound but AlN. For Si–Si and Si–H bonds, ωB97M-V's barriers are 4 kJ/mol (5%) off on average against five etch rates of silicon, in baths with no oxidant. In our own tests, three new searches in place of the one, with an earlier and less thorough way of following them up, moved 102 barriers by 4 kJ/mol (6%) on average, 13 of them by over 10, and by at most 26. Converging and vibrating the structures again in a triple-zeta basis on every atom moved 21 smaller cases' barriers by 1.2 kJ/mol (1.4%) on average, and by at most 4. The forces leave out the grid's response. Adding it, on a finer grid, moved 34 structures' free energies by 0.3 kJ/mol on average (0.4% of a typical barrier), and by at most 3.", "separate_reactants": {"about": "The zero of every level is the cluster alone at 1 mol/L, and the etchant together with its waters at 1 mol/L, each in the continuum. That leaves out the coming together of HF and H₃O⁺ from a dilute bath, whose free energy is +21 kJ/mol by ωB97M-V at 1 mol/L, from three waters round each.", "cluster": {"centre": "Si3", "centre's_charge": 1.69, "centre's_neighbours": [{"atoms": "Si3–H11", "group": "H, which leaves", "length_ang": 1.463, "bond_order": 0.85, "charge": -0.19}, {"atoms": "Si3–O2", "group": "O(Si)", "length_ang": 1.627, "bond_order": 0.73, "charge": -1.02, "hydrogen_bonds_accepted": 0, "angle_from_the_leaving_atom": 109}, {"atoms": "Si3–O4", "group": "O(Si)", "length_ang": 1.628, "bond_order": 0.73, "charge": -1.02, "hydrogen_bonds_accepted": 0, "angle_from_the_leaving_atom": 109}, {"atoms": "Si3–O6", "group": "O(Si)", "length_ang": 1.628, "bond_order": 0.73, "charge": -1.02, "hydrogen_bonds_accepted": 0, "angle_from_the_leaving_atom": 109}], "highest_filled_eV": -10.949, "lowest_empty_eV": 0.882}, "etchant_with_its_waters": {"molecules": "HF + H₃O⁺ + 3 H₂O", "highest_filled_eV": -12.274, "imaginary_modes_counted_as_real_per_cm": ["30i"]}}, "mechanism": "associative: the centre takes a new group, and the bond breaks afterwards", "lowest_path_found": [{"point": "the reactants' complex", "molecules": "Si₄H₁₀O₃ + HF + H₃O⁺ + 3 H₂O", "free_energy_at_25_C_kJ_per_mol": {"ωB97M-V": 41.8, "PBE0-D3(BJ)": 38.8, "r²SCAN-D4": 41.9, "LC-ωPBE-D3(BJ)": 42.4, "ωB97M-V in C-PCM": 51.0}, "energy_without_thermal_terms_by_ωB97M-V_kJ_per_mol": -32.3, "centre": "Si3", "centre's_charge": 1.69, "centre's_neighbours": [{"atoms": "Si3–H8", "group": "H, which leaves", "length_ang": 1.466, "bond_order": 0.84, "charge": -0.19}, {"atoms": "Si3–O2", "group": "O(Si)", "length_ang": 1.64, "bond_order": 0.71, "charge": -1.0, "hydrogen_bonds_accepted": 1, "angle_from_the_leaving_atom": 110}, {"atoms": "Si3–O4", "group": "O(Si)", "length_ang": 1.639, "bond_order": 0.71, "charge": -1.0, "hydrogen_bonds_accepted": 1, "angle_from_the_leaving_atom": 110}, {"atoms": "Si3–O6", "group": "O(Si)", "length_ang": 1.614, "bond_order": 0.76, "charge": -1.01, "hydrogen_bonds_accepted": 0, "angle_from_the_leaving_atom": 111}]}, {"point": "saddle 1", "what": "Between the two ends of its descents, Si3–F9 forms, H26 moves from F9 to O10 and H32 moves from O13 to O11.", "unstable_mode_per_cm": "174i", "that_mode_mostly_changes": ["Si3–F9", "F9–H26", "O10–H26"], "free_energy_at_25_C_kJ_per_mol": {"ωB97M-V": 74.1, "PBE0-D3(BJ)": 77.4, "r²SCAN-D4": 70.9, "LC-ωPBE-D3(BJ)": 77.3, "ωB97M-V in C-PCM": 87.6}, "energy_without_thermal_terms_by_ωB97M-V_kJ_per_mol": -2.3, "centre": "Si3", "centre's_charge": 1.63, "centre's_neighbours": [{"atoms": "Si3–H8", "group": "H, which leaves", "length_ang": 1.463, "bond_order": 0.84, "charge": -0.2}, {"atoms": "Si3–O2", "group": "O(Si)", "length_ang": 1.72, "bond_order": 0.58, "charge": -1.0, "hydrogen_bonds_accepted": 1, "angle_from_the_leaving_atom": 97}, {"atoms": "Si3–O4", "group": "O(Si)", "length_ang": 1.667, "bond_order": 0.68, "charge": -0.99, "hydrogen_bonds_accepted": 1, "angle_from_the_leaving_atom": 116}, {"atoms": "Si3–O6", "group": "O(Si)", "length_ang": 1.641, "bond_order": 0.72, "charge": -1.0, "hydrogen_bonds_accepted": 0, "angle_from_the_leaving_atom": 123}, {"atoms": "Si3–F9", "group": "F", "length_ang": 2.064, "bond_order": 0.26, "charge": -0.58, "hydrogen_bonds_accepted": 1, "angle_from_the_leaving_atom": 80}], "other_changing_bonds": [{"atoms": "F9–H26", "length_ang": 1.268, "bond_order": 0.3}, {"atoms": "O10–H26", "length_ang": 1.106, "bond_order": 0.52}, {"atoms": "O11–H32", "length_ang": 1.372, "bond_order": 0.28}, {"atoms": "O13–H32", "length_ang": 1.091, "bond_order": 0.55}]}, {"point": "intermediate 1", "what": "an adduct", "molecules": "Si₄H₁₀O₃F⁻ + 2 H₃O⁺ + 2 H₂O", "free_energy_at_25_C_kJ_per_mol": {"ωB97M-V": 65.7, "PBE0-D3(BJ)": 72.0, "r²SCAN-D4": 66.0, "LC-ωPBE-D3(BJ)": 69.5, "ωB97M-V in C-PCM": 80.8}, "energy_without_thermal_terms_by_ωB97M-V_kJ_per_mol": -14.1, "centre": "Si3", "centre's_charge": 1.66, "centre's_neighbours": [{"atoms": "Si3–H8", "group": "H, which leaves", "length_ang": 1.476, "bond_order": 0.82, "charge": -0.23}, {"atoms": "Si3–O2", "group": "O(Si)", "length_ang": 1.709, "bond_order": 0.62, "charge": -0.96, "hydrogen_bonds_accepted": 1, "angle_from_the_leaving_atom": 119}, {"atoms": "Si3–O4", "group": "O(Si)", "length_ang": 1.663, "bond_order": 0.69, "charge": -1.0, "hydrogen_bonds_accepted": 0, "angle_from_the_leaving_atom": 124}, {"atoms": "Si3–O6", "group": "O(Si)", "length_ang": 1.791, "bond_order": 0.5, "charge": -0.98, "hydrogen_bonds_accepted": 1, "angle_from_the_leaving_atom": 91}, {"atoms": "Si3–F9", "group": "F", "length_ang": 1.748, "bond_order": 0.46, "charge": -0.63, "hydrogen_bonds_accepted": 0, "angle_from_the_leaving_atom": 89}]}, {"point": "saddle 2", "what": "Between the two ends of its descents, Si3–H8 breaks and H32 moves from O13 to H8.", "unstable_mode_per_cm": "698i", "that_mode_mostly_changes": ["O13–H32", "H8–H32"], "free_energy_at_25_C_kJ_per_mol": {"ωB97M-V": 97.3, "PBE0-D3(BJ)": 97.6, "r²SCAN-D4": 83.5, "LC-ωPBE-D3(BJ)": 102.6, "ωB97M-V in C-PCM": 107.6}, "energy_without_thermal_terms_by_ωB97M-V_kJ_per_mol": 24.4, "centre": "Si3", "centre's_charge": 1.81, "centre's_neighbours": [{"atoms": "Si3–H8", "group": "H, which leaves", "length_ang": 1.657, "bond_order": 0.38, "charge": -0.23}, {"atoms": "Si3–O2", "group": "O(Si)", "length_ang": 1.643, "bond_order": 0.72, "charge": -1.01, "hydrogen_bonds_accepted": 0, "angle_from_the_leaving_atom": 88}, {"atoms": "Si3–O4", "group": "O(Si)", "length_ang": 1.66, "bond_order": 0.68, "charge": -1.0, "hydrogen_bonds_accepted": 1, "angle_from_the_leaving_atom": 83}, {"atoms": "Si3–O6", "group": "O(Si)", "length_ang": 1.674, "bond_order": 0.66, "charge": -0.99, "hydrogen_bonds_accepted": 1, "angle_from_the_leaving_atom": 87}, {"atoms": "Si3–F9", "group": "F", "length_ang": 1.696, "bond_order": 0.51, "charge": -0.6, "hydrogen_bonds_accepted": 0, "angle_from_the_leaving_atom": 177}], "other_changing_bonds": [{"atoms": "H8–H32", "length_ang": 0.966, "bond_order": 0.4}, {"atoms": "O13–H32", "length_ang": 1.267, "bond_order": 0.38}]}, {"point": "the products' complex", "molecules": "Si₄H₉O₃F + H₃O⁺ + H₂ + 3 H₂O", "free_energy_at_25_C_kJ_per_mol": {"ωB97M-V": -73.6, "PBE0-D3(BJ)": -60.5, "r²SCAN-D4": -70.8, "LC-ωPBE-D3(BJ)": -67.0, "ωB97M-V in C-PCM": -73.3}, "energy_without_thermal_terms_by_ωB97M-V_kJ_per_mol": -117.0, "centre": "Si3", "centre's_charge": 2.0, "centre's_neighbours": [{"atoms": "Si3–H8", "group": "H₂, which leaves", "length_ang": 3.453, "bond_order": 0, "charge": -0.0}, {"atoms": "Si3–O2", "group": "O(Si)", "length_ang": 1.613, "bond_order": 0.75, "charge": -1.01, "hydrogen_bonds_accepted": 1}, {"atoms": "Si3–O4", "group": "O(Si)", "length_ang": 1.593, "bond_order": 0.78, "charge": -1.01, "hydrogen_bonds_accepted": 0}, {"atoms": "Si3–O6", "group": "O(Si)", "length_ang": 1.62, "bond_order": 0.74, "charge": -1.01, "hydrogen_bonds_accepted": 1}, {"atoms": "Si3–F9", "group": "F", "length_ang": 1.605, "bond_order": 0.64, "charge": -0.57, "hydrogen_bonds_accepted": 0}], "imaginary_modes_counted_as_real_per_cm": ["10i"]}], "barrier": {"at_25_C_kJ_per_mol": {"ωB97M-V": 97.3, "PBE0-D3(BJ)": 97.6, "r²SCAN-D4": 83.5, "LC-ωPBE-D3(BJ)": 102.6, "ωB97M-V in C-PCM": 107.6}, "range_over_the_methods_kJ_per_mol": 24.1, "that_range_as_percent_of_ωB97M-V's_barrier": 25, "by_ωB97M-V_it_runs": "from the separate reactants to saddle 2", "its_parts_by_ωB97M-V_kJ_per_mol": {"energy_in_a_vacuum": 23.5, "the_continuum": 0.8, "zero_point_energy": 11.7, "thermal_enthalpy": -1.9, "minus_T_times_entropy": 63.2}, "the_same_rise_by_the_structures'_B3LYP-D4_kJ_per_mol": 111.3}, "rates": [{"celsius": 25, "barrier_by_ωB97M-V_kJ_per_mol": 97.3, "log10_of_the_rate_per_second_with_1_mol_per_L_of_etchant_with_its_parts_together": {"ωB97M-V": -4.3, "PBE0-D3(BJ)": -4.3, "r²SCAN-D4": -1.8, "LC-ωPBE-D3(BJ)": -5.2, "ωB97M-V in C-PCM": -6.1}}, {"celsius": 80, "barrier_by_ωB97M-V_kJ_per_mol": 108.6, "log10_of_the_rate_per_second_with_1_mol_per_L_of_etchant_with_its_parts_together": {"ωB97M-V": -3.2, "PBE0-D3(BJ)": -3.2, "r²SCAN-D4": -1.1, "LC-ωPBE-D3(BJ)": -4.0, "ωB97M-V in C-PCM": -4.7}}], "net_reaction": {"about": "That bond's reaction with the neutral reagent, between separate molecules in the continuum with no explicit water, each at 1 mol/L but for water, which is pure. Against eight measured equilibria, ωB97M-V's net reactions are 28 kJ/mol (109%) too favourable for the four in which HF replaces a borate's OH, and 6 (47%) off on average for the rest. Against the NBS tables (Wagman et al., J. Phys. Chem. Ref. Data 11, Suppl. 2, 1982), ωB97M-V in SMD hydrates a lone HF 14 kJ/mol (43%) too weakly, and a water 4 kJ/mol (16%) too strongly, which by itself makes the side with HF too high.", "smiles": "F + [SiH3]O[SiH](O[SiH3])O[SiH3] >> F[Si](O[SiH3])(O[SiH3])O[SiH3] + [H][H]", "free_energy_at_25_C_kJ_per_mol": {"ωB97M-V": -117.5, "PBE0-D3(BJ)": -108.8, "r²SCAN-D4": -126.5, "LC-ωPBE-D3(BJ)": -111.9, "CCSD(T)": -118.0, "ωB97M-V in C-PCM": -123.5}, "energy_without_thermal_terms_by_ωB97M-V_kJ_per_mol": -113.9}, "starts_in_the_search": 9550, "series": ["Si–H, with SiH₃ or OSiH₃ on the centre, in which what changes is the number of OSiH₃ groups on the centre", "Si(OSiH₃)₃–H with each etchant"], "structures_ang": {"the separate cluster": ["Si 1.276 -0.475 -2.249", "O 0.045 0.480 -1.705", "Si -1.075 0.769 -0.561", "O -0.399 1.595 0.669", "Si 0.950 1.862 1.581", "O -1.669 -0.642 -0.009", "Si -1.509 -1.902 1.044", "H 1.302 -1.741 -1.478", "H 2.558 0.246 -2.074", "H 1.051 -0.760 -3.684", "H -2.163 1.560 -1.137", "H 2.108 1.162 0.973", "H 0.714 1.347 2.949", "H 1.207 3.319 1.628", "H -1.102 -3.111 0.291", "H -2.815 -2.134 1.702", "H -0.480 -1.574 2.061"], "the reactants' complex": ["Si -2.072 1.367 -1.409", "O -0.932 0.153 -1.522", "Si 0.655 0.003 -1.908", "O 1.277 -1.164 -0.941", "Si 1.867 -2.723 -1.016", "O 1.401 1.405 -1.619", "Si 2.348 2.426 -0.733", "H 0.800 -0.377 -3.316", "F -2.565 0.911 2.486", "O -0.439 1.970 2.219", "O 0.917 -0.358 1.753", "O -2.058 -2.170 -0.287", "O -1.442 -1.402 2.039", "H -1.531 2.476 -0.593", "H -3.262 0.773 -0.767", "H -2.400 1.853 -2.769", "H 2.780 -2.891 0.134", "H 2.586 -2.908 -2.297", "H 0.733 -3.670 -0.922", "H 3.100 3.286 -1.674", "H 1.478 3.257 0.132", "H 3.283 1.636 0.101", "H -1.995 -0.591 2.224", "H -0.415 2.590 1.472", "H -1.661 1.424 2.357", "H 0.166 1.224 1.980", "H 1.643 -0.600 2.350", "H 1.203 -0.610 0.851", "H -1.616 -2.996 -0.541", "H -1.666 -1.475 -0.856", "H -0.482 -1.066 1.978", "H -1.702 -1.755 1.092"], "saddle 1": ["Si 0.538 3.059 -1.426", "O 0.653 1.514 -0.848", "Si -0.517 0.266 -0.670", "O -0.344 0.044 0.973", "Si -0.087 1.151 2.190", "O -1.805 1.160 -1.152", "Si -3.447 1.058 -1.281", "H 0.135 -0.727 -1.525", "F -1.897 -1.264 -0.554", "O -1.100 -3.444 -0.067", "O 3.093 0.566 -0.203", "O 0.820 -2.434 1.385", "O 2.963 -1.882 0.034", "H 0.042 3.074 -2.823", "H -0.355 3.886 -0.580", "H 1.907 3.629 -1.388", "H -0.894 2.367 1.943", "H -0.510 0.500 3.450", "H 1.349 1.507 2.271", "H -3.916 2.408 -1.671", "H -3.845 0.089 -2.328", "H -4.065 0.689 0.014", "H -1.762 -3.963 0.424", "H 2.137 -2.139 0.571", "H 0.372 -1.553 1.413", "H -1.516 -2.448 -0.306", "H 2.209 0.955 -0.442", "H 3.332 0.960 0.652", "H -0.333 -3.249 0.561", "H 0.964 -2.704 2.307", "H 2.877 -2.278 -0.851", "H 3.002 -0.797 -0.072"], "intermediate 1": ["Si -2.253 1.377 -0.975", "O -0.895 0.730 -0.231", "Si 0.717 1.280 -0.370", "O 1.361 2.118 0.914", "Si 1.352 3.672 1.458", "O 1.295 -0.260 0.340", "Si 2.107 -0.481 1.765", "H 1.455 1.004 -1.618", "F 0.113 2.755 -1.086", "O 0.762 -2.251 -1.095", "O -1.350 -1.067 1.509", "O -0.363 -1.328 -3.218", "O -1.138 -3.376 0.398", "H -3.327 0.393 -0.697", "H -2.630 2.681 -0.390", "H -2.051 1.487 -2.435", "H 2.086 3.681 2.746", "H 2.035 4.581 0.505", "H -0.033 4.151 1.687", "H 1.339 -0.002 2.938", "H 3.440 0.168 1.749", "H 2.300 -1.948 1.897", "H 0.060 -2.760 -0.598", "H 0.333 -1.899 -1.956", "H 1.008 -1.423 -0.494", "H -1.321 -2.001 1.090", "H -0.856 -4.090 0.995", "H -2.245 -0.914 1.865", "H -0.131 -1.814 -4.027", "H -0.087 -0.412 -3.388", "H -1.149 -0.350 0.781", "H -1.933 -3.704 -0.058"], "saddle 2": ["Si -2.218 2.894 -1.310", "O -1.596 1.434 -0.840", "Si -0.507 0.895 0.265", "O -0.991 0.282 1.730", "Si -1.372 1.005 3.183", "O 1.084 0.625 -0.183", "Si 2.337 1.708 -0.428", "H -0.836 -0.647 -0.244", "F -0.176 2.441 0.880", "O 1.817 -1.921 0.207", "O 0.030 -2.406 1.931", "O 1.265 -3.189 -2.010", "O -0.508 -1.202 -2.379", "H -3.170 2.621 -2.411", "H -1.139 3.786 -1.795", "H -2.932 3.542 -0.184", "H -0.165 1.595 3.805", "H -2.402 2.049 2.977", "H -1.905 -0.071 4.049", "H 3.417 0.926 -1.069", "H 1.888 2.796 -1.324", "H 2.811 2.259 0.860", "H 0.110 -1.984 -2.342", "H 1.597 -0.966 -0.007", "H 1.641 -2.462 -0.631", "H -0.435 -1.541 1.954", "H 0.368 -2.542 2.831", "H 1.126 -2.202 0.937", "H 2.000 -3.266 -2.641", "H 0.908 -4.087 -1.909", "H -1.357 -1.532 -2.721", "H -0.693 -0.844 -1.178"], "the products' complex": ["Si 0.317 1.456 2.947", "O 0.639 0.599 1.551", "Si 0.657 -0.877 0.900", "O 1.234 -0.846 -0.585", "Si 2.261 -0.911 -1.876", "O -0.833 -1.511 0.941", "Si -1.700 -2.881 0.541", "H 3.490 1.090 0.728", "F 1.602 -1.810 1.802", "O 0.845 2.570 -0.615", "O -1.470 1.667 -1.278", "O -1.147 -0.351 -2.848", "O -2.527 0.889 0.938", "H -0.711 0.738 3.732", "H -0.161 2.792 2.537", "H 1.572 1.568 3.722", "H 2.369 0.446 -2.456", "H 3.588 -1.380 -1.418", "H 1.703 -1.856 -2.868", "H -1.679 -3.036 -0.933", "H -3.078 -2.663 1.025", "H -1.082 -4.056 1.194", "H -2.165 -0.001 1.103", "H 1.116 1.949 0.086", "H 1.508 2.471 -1.317", "H -1.917 1.364 -0.408", "H -0.540 2.032 -1.047", "H -1.354 0.850 -1.881", "H -1.816 -0.378 -3.550", "H -1.206 -1.216 -2.410", "H -3.491 0.775 0.905", "H 3.977 0.515 0.836"]}, "run_times": ["search by a learned potential (OrbMol-v2) plus a model of solvation (32 atoms): 695 s on 32 vCPUs (Intel Xeon).", "convergence of saddles, with the descents to their ends, by B3LYP-D4 in C-PCM water, in PySCF, 2 runs (32 atoms): 751 to 1,270 s each on 16 vCPUs (AMD EPYC, Intel Xeon).", "relaxation of the lowest candidates by B3LYP-D4 in C-PCM water, in PySCF, 3 runs (32 atoms): 651 to 1,216 s each on 16 vCPUs (AMD EPYC).", "vibrations by B3LYP-D4 in C-PCM water, in PySCF, 5 runs (32 atoms): 589 to 1,397 s each on 32 vCPUs (AMD EPYC).", "search by a learned potential (OrbMol-v2) plus a model of solvation, 3 runs (15 to 17 atoms): 192 to 392 s each on 16 vCPUs (AMD EPYC).", "relaxation of the lowest candidates by B3LYP-D4 in C-PCM water, in PySCF, 2 runs (17 atoms): 175 to 213 s each on 8 vCPUs (AMD EPYC).", "vibrations by B3LYP-D4 in C-PCM water, in PySCF, 2 runs (17 atoms): 191 to 227 s each on 16 vCPUs (AMD EPYC).", "relaxation of the lowest candidates by B3LYP-D4 in C-PCM water, in PySCF, 3 runs (2 to 15 atoms): 12 to 165 s each on 4 vCPUs (AMD EPYC, Intel Xeon).", "vibrations by B3LYP-D4 in C-PCM water, in PySCF, 3 runs (2 to 15 atoms): 4 to 311 s each on 4 vCPUs (AMD EPYC).", "search by a learned potential (OrbMol-v2) plus a model of solvation, 2 runs (2 atoms): 11 to 13 s each on 4 vCPUs (AMD EPYC).", "def2-TZVPD single points in PySCF, in four functionals in SMD water, and in ωB97M-V also in C-PCM and a vacuum, 5 runs (32 atoms): 705 to 821 s each on 8 vCPUs (AMD EPYC, Intel Xeon).", "def2-TZVPD single points in PySCF, in four functionals in SMD water, and in ωB97M-V also in C-PCM and a vacuum, 5 runs (2 to 17 atoms): 5 to 277 s each on 4 vCPUs (AMD EPYC)."]}